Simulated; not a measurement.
{"formula": "NaLi2USe4", "space_group": "I4/mmm", "property": "refractive index and optical absorption", "method": {"name": "r²SCAN by independent particles, moved to HSE06's gap, without excitons, local fields, phonons or spin–orbit coupling", "program": "dft", "known_error": "We have no test on magnets, and in our tests on 54 other crystals with direct gaps over 1.2 eV, it missed the refractive index measured below the gap by 3% on average."}, "notes": ["In a magnet one shift for all transitions is crude, and those within an ion's own shell, which colour many such crystals, are missing. With uranium, spin–orbit coupling could lower the edge by anything from almost nothing to about 1.2 eV, and no value from this spectrum is corrected for that. If p, d or f levels of uranium form a band edge, spin–orbit coupling mixes them, which can brighten a weak or forbidden transition, though not one that parity forbids, and can shrink the spread between polarisations. r²SCAN misplaces the f levels of uranium, so the transitions from or to them are unreliable.", "Spin–orbit coupling, which is left out, splits a partly filled f shell, and may change the gap and this spectrum markedly.", "The onsets share the error of HSE06's gap. We have no test on such magnets, and in our tests on four magnetic dioxides of actinides HSE06 missed the measured gap by 0.3 eV on average.", "The remaining notes are on the crystal's structure and ground state.", "A partly filled 5f shell has several states in r²SCAN, and a calculation can end in one that is up to 0.1 eV per atom above the lowest, with another gap and another ranking of the magnetic orders.", "The ground state's moments on uranium are the spins alone, without the orbital moments that spin–orbit coupling brings. The real moments on uranium, and their order, may be quite different, or they may vanish.", "r²SCAN puts the filled 5f levels of uranium too high and the empty ones too low, so the real gap may be much wider than r²SCAN's.", "With spin–orbit coupling a gap in r²SCAN is usually too narrow, so it needn't be nearer the real one than the gap without.", "r²SCAN can choose the wrong magnetic order, or give one to a crystal that really has none."], "structure": {"cell": {"a": 5.675, "c": 11.314}, "sites": [["Na", "2a", 0, 0, 0], ["Li", "4d", 0, 0.5, 0.25], ["U", "2b", 0, 0, 0.5], ["Se", "4c", 0, 0.5, 0], ["Se", "4e", 0, 0, 0.2669]], "relaxed_in": "r²SCAN", "starting_structure": "a calculated one from the Alexandria database"}, "values": {"refractive_index_at_long_wavelengths": 2.66, "electronic_permittivity": 7.05, "refractive_index_at_589_nm": 3.39, "refractive_index_at_589_nm_by_polarisation": {"across c": 3.55, "along c": 3.04}, "birefringence_at_long_wavelengths": 0.124, "birefringence_at_589_nm": 0.522, "abbe_number": null, "onset_of_direct_absorption_at_1_per_μm_eV": 1.75, "onset_above_band_gap_eV": 0.19, "onset_of_direct_absorption_at_10_per_μm_eV": 2.22, "direct_absorption_at_589_nm_per_μm": 2.7, "efficiency_of_an_ideal_solar_cell_0.5_μm_thick_by_direct_absorption_percent": 23.9}, "ground_state": {"method": "r²SCAN", "program": "dft", "energy_above_hull_meV_per_atom": 37, "magnetic_order": "antiferromagnetic"}, "notes_on_the_results": {"notes": ["Every transition is moved up by 0.81 eV, which makes the least direct gap 1.70 eV, as in HSE06. The band gap in HSE06 is 1.56 eV, and without phonons nothing is absorbed between the two.", "The transition across r²SCAN's least direct gap is weak: its Kane energy 2|p|²/m is 0.02 eV, as a mean over polarisations (0.00 across c and 0.05 along c). No transition at that point up to 3.0 eV higher has a mean Kane energy of 1 eV.", "Some polarisation reaches 1 per μm at 1.72 eV, and at 1.86 eV all of them do, a spread of 0.14 eV. By axis, it is first reached at 1.86 eV across c and 1.72 eV along c.", "Up to 9 eV, the mean ε₂, smoothed by 0.1 eV, has peaks of 7.8 at 2.4 eV, 5.8 at 4.3 eV, 6.9 at 5.5 eV and 7.0 at 7.4 eV.", "Light of 589 nm lies above the direct gap, so the index there is the real part of a complex one, which we haven't tested and which can change fast with the wavelength. The mean index doesn't rise from 656 nm to 486, where it is 3.12 and 2.52, so it has no Abbe number.", "Sunlight (AM1.5G) offers 26.8 mA/cm² above the band gap of 1.56 eV, of which a film 500 nm thick on a mirror, with no reflection at its front, absorbs 20.7 by direct transitions. With only the radiative loss of a perfect absorber with that gap, a film's efficiency would be 23.9%."]}, "run_times": {"this_property": ["HSE06 single point with band energies, 2 runs (16 atoms, 3×3×3 k-mesh, bands at 11 k-points, spin-polarised): 10 to 12 min each on 16 vCPUs (Intel Xeon).", "PBEsol+U single point, 2 runs (16 atoms, 8 k-points, spin-polarised): 13 to 22 s each on 4 vCPUs (Intel Xeon).", "PBEsol+U search for the lowest filling of the orbitals (16 atoms, 8 k-points, spin-polarised, light settings): 1.8 min on 4 vCPUs (Intel Xeon).", "r²SCAN single point with independent-particle optics, 2 runs (16 atoms, 128 k-points, spin-polarised): 61 s (1 k-point for the optics, 48 empty bands) and 15 min (92 empty bands, k·p interpolation between the k-points) on 16 vCPUs (Intel Xeon).", "Together these used 11 vCPU-hours."]}}